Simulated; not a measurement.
{"formula": "PrPt5", "space_group": "P6/mmm", "property": "Bader charges", "method": {"name": "r²SCAN, with Bader's analysis of the density", "program": "our DFT code", "known_error": "In our tests on ten compounds of lanthanides with 4f in the core, our DFT code's charge on the lanthanide was 0.03 to 0.08 e higher than VASP's, and no other element's differed by more."}, "notes": ["Sites are numbered by element in the order of the structure's list, and are given only where an element's atoms differ by 0.05 e or more.", "A Bader charge is not an oxidation state: in a salt it's usually smaller, and in an alloy it also counts how the atoms share the space.", "Our own script averages the atoms' charges, and gives any maximum of the density on a bond between two like atoms of a non-metal or metalloid to those atoms.", "Electrons between the atoms, as in an electride, count as an atom's unless the density has a maximum there.", "The values leave out spin–orbit coupling.", "The remaining notes are on the crystal's structure and ground state.", "Pr is calculated as trivalent, with its 4f electrons held in the core, so their moment and levels are left out. Its PAW file is pslibrary's, regenerated with an added f projector that was set by agreement with VASP.", "The ground state's values with spin–orbit coupling are our DFT code's without it, plus the changes that VASP finds in r²SCAN, since our DFT code can't add it with our PAW files that hold 4f electrons in the core."], "structure": {"cell": {"a": 5.395, "c": 4.41}, "sites": [["Pr", "1a", 0, 0, 0], ["Pt", "2c", "1/3", "2/3", 0], ["Pt", "3g", 0.5, 0, 0.5]], "relaxed_in": "r²SCAN", "starting_structure": "a measured one from the Crystallography Open Database"}, "values": {"mean_charges_e": {"Pr": 1.86, "Pt": -0.37}, "charges_of_unlike_sites_e": {"Pt1": -0.42, "Pt2": -0.34}, "mean_basin_volumes_Å3": {"Pr": 19.0, "Pt": 18.4}}, "ground_state": {"method": "r²SCAN", "program": "our DFT code", "energy_above_hull_meV_per_atom": 0, "magnetic_order_without_4f_moments": "none"}, "run_times": {"this_property": ["Our DFT code, r²SCAN single point with Bader charges (6 atoms, 891 k-points): 16 s on 4 vCPUs (AMD EPYC)."]}}